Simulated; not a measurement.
{"series": "Al(CH3)2Cl* + NiCl2* → Al(CH3)2Cl2* + NiCl*, on the clean faces of conductors", "what_changes": "the face", "about": "These values are gathered from the members' own records, and the series may have further members that aren't given here. A pair of members is compared in the methods that have both. The methods disagree on it if two put it in opposite orders, each by more than any stated margin, and it's otherwise too close to tell if one is within that margin. Signs are counted likewise. A percentage is null where the mean size is within the margin. Agreement between methods doesn't show that they're right.", "quantities": [{"quantity": "the reaction's energy, in eV", "methods_and_checks": ["Plane-wave PAW DFT. rev-vdW-DF2 made the structures and vibrations, from starts that learned potentials proposed, and r²SCAN+rVV10, optB88-vdW and RPBE are single points on those structures. optB88-vdW is close kin to rev-vdW-DF2, so their agreement shows little, and RPBE has no dispersion, so it binds large fragments too weakly. A star marks what is adsorbed. Each fragment is alone in its cell on a clean face, where a film that grows is crowded and rough. Energies are electronic, with no zero-point energy unless they say so. Against 9 binding energies of H, O and small molecules on Ru, Rh and Ir, derived from measurements, the mean absolute error was 0.33 eV (29% of the mean size) in rev-vdW-DF2, 0.49 (43%) in r²SCAN+rVV10, 0.33 (29%) in optB88-vdW and 0.29 (25%) in RPBE. In rev-vdW-DF2, all of them were too strong. RPBE's error is mostly that of NH₃ and two alkanes, which it binds too weakly or not at all. In rev-vdW-DF2, 7 differences between them of over 0.2 eV (0.61 on average) were 25% off, and 100% had the right sign. So rev-vdW-DF2 missed our pass mark (0.2 eV and 25%, with differences under 50% off and 85% right in sign). Trends between faces are barely tested. No measured case had a halogen, a precursor or a large ligand, or was on Mo or a compound. In all 26 whole reactions that were checked against tabulated enthalpies (of metal halides, carbonyls and RuO₄), all four methods put the way from the gaseous precursor to the film too far uphill, by a mean 1.6 to 1.9 eV a molecule (47% to 57% of the mean size). Their spread doesn't show this error, and how it's shared among the steps is unknown."], "members": [{"member": "NiAl(100)", "rev-vdW-DF2": 0.36, "r²SCAN+rVV10": 0.48, "optB88-vdW": 0.28, "RPBE": 0.11}, {"member": "NiAl(110)", "rev-vdW-DF2": 0.2, "r²SCAN+rVV10": 0.32, "optB88-vdW": 0.1, "RPBE": 0.0}, {"member": "Ni₂Al₃(10-11)", "rev-vdW-DF2": 0.07, "r²SCAN+rVV10": 0.16, "optB88-vdW": 0.01, "RPBE": -0.04}], "agreement": {"margin": 0.05, "all methods but RPBE": {"on_each_member's_sign": {"agree": 2, "disagree": 0, "too_close_to_tell": 1}, "on_each_pair's_order": {"agree": 3, "disagree": 0}}, "all methods": {"on_each_member's_sign": {"agree": 1, "disagree": 0, "too_close_to_tell": 2}, "on_each_pair's_order": {"agree": 2, "disagree": 0, "too_close_to_tell": 1}}, "r²SCAN+rVV10 against rev-vdW-DF2": {"on_each_member's_sign": {"agree": 3, "disagree": 0}, "on_each_pair's_order": {"agree": 3, "disagree": 0}, "mean_difference": 0.11, "mean_absolute_difference_as_percent_of_the_mean_size": 52.4, "mean_absolute_difference_in_changes_between_members_as_percent_of_their_mean_size": 10.3}, "optB88-vdW against rev-vdW-DF2": {"on_each_member's_sign": {"agree": 2, "disagree": 0, "too_close_to_tell": 1}, "on_each_pair's_order": {"agree": 3, "disagree": 0}, "mean_difference": -0.08, "mean_absolute_difference_as_percent_of_the_mean_size": 38.1, "mean_absolute_difference_in_changes_between_members_as_percent_of_their_mean_size": 13.8}, "RPBE against rev-vdW-DF2": {"on_each_member's_sign": {"agree": 1, "disagree": 0, "too_close_to_tell": 2}, "on_each_pair's_order": {"agree": 2, "disagree": 0, "too_close_to_tell": 1}, "mean_difference": -0.187, "mean_absolute_difference_as_percent_of_the_mean_size": 88.9, "mean_absolute_difference_in_changes_between_members_as_percent_of_their_mean_size": 48.3}}}, {"quantity": "the barrier, as the rise from the reactants to the highest of them, the top and the products, in eV", "methods_and_checks": ["Plane-wave PAW DFT. rev-vdW-DF2 made the structures and vibrations, from starts that learned potentials proposed, and r²SCAN+rVV10, optB88-vdW and RPBE are single points on those structures. optB88-vdW is close kin to rev-vdW-DF2, so their agreement shows little, and RPBE has no dispersion, so it binds large fragments too weakly. A star marks what is adsorbed. Each fragment is alone in its cell on a clean face, where a film that grows is crowded and rough. Energies are electronic, with no zero-point energy unless they say so. Against 15 barriers of small molecules on Ru, Rh, Ir and NiAl, derived from measurements (three are those of functionals that match molecular beams, one of them RPBE), the mean absolute error was 0.41 eV (46% of the mean size) in rev-vdW-DF2, 0.50 (55%) in r²SCAN+rVV10, 0.35 (39%) in optB88-vdW and 0.16 (18%) in RPBE. On average rev-vdW-DF2 put the 7 from the gas 0.56 eV (77%) too low, the 5 splittings on the surface 0.29 eV (31%) too low and the 3 recombinations 0.28 eV (22%) too high. In rev-vdW-DF2, 29 differences between them of over 0.2 eV (0.87 on average) were 58% off, and 86% had the right sign. So rev-vdW-DF2 missed our pass mark (0.2 eV and 25%, with differences under 50% off and 85% right in sign). RPBE met it. Trends between faces are barely tested. No measured case had a halogen, a precursor or a large ligand, or was on Mo or a silicide. In all 26 whole reactions that were checked against tabulated enthalpies (of metal halides, carbonyls and RuO₄), all four methods put the way from the gaseous precursor to the film too far uphill, by a mean 1.6 to 1.9 eV a molecule (47% to 57% of the mean size). Their spread doesn't show this error, and how it's shared among the steps is unknown."], "members": [{"member": "NiAl(100)", "note": "On the lowest proposed path DFT couldn't converge this step's saddle, so the barrier is only an estimate, which may be too high or too low. Further bonds part past its top.", "rev-vdW-DF2": 0.36, "r²SCAN+rVV10": 0.48, "optB88-vdW": 0.29, "RPBE": 0.44}, {"member": "NiAl(110)", "note": "Further bonds part past its top.", "rev-vdW-DF2": 0.25, "r²SCAN+rVV10": 0.35, "optB88-vdW": 0.18, "RPBE": 0.38}, {"member": "Ni₂Al₃(10-11)", "r²SCAN+rVV10": 1.02, "optB88-vdW": 0.86, "RPBE": 1.05}]}]}